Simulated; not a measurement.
{"formula": "Cu2NiTi3S8", "space_group": "R-3m", "property": "electric field gradients and quadrupole couplings", "method": {"name": "r²SCAN", "program": "our DFT code", "known_error": "In our tests on 74 crystals, none a known magnet or with a U, 83 quadrupole couplings lay typically 10% from the measured ones, but small ones can be far off, and in four salts with nearly degenerate d orbitals Fe's Mössbauer splittings were mostly 1.6 to 3 times too large."}, "notes": ["The gradients are for atoms at rest. Vzz is the tensor's principal value of largest size. A coupling is the size of eQVzz/h, for the isotope's tabulated quadrupole moment Q (Stone, IAEA, INDC(NDS)-0833, 2021). A site's number counts its element's sites in the structure's order.", "The gradient at Ni is less sure than the known error says. In our repeats of gradients over 0.3 × 10²¹ V/m² that passed our other checks, our DFT code's and VASP's sizes differed by over a quarter at 17 of 48 sites of Ni and 12 of 44 of Ir, against 4% of all others.", "The gradients are those of the magnetic state, whose order, uneven filling of the orbitals or slight distortion can give a site a gradient or an asymmetry that the structure's symmetry forbids. Where it makes a site's atoms differ, the largest is given. An NQR line leaves out the hyperfine field of that order, which would split it.", "The remaining notes are on the crystal's structure and ground state.", "r²SCAN can give a metal moments that are too large, or that the real one lacks, and can choose the wrong order."], "caution": "Some of these results are doubtful; see the notes after them.", "values": {"sites": {"Cu": {"Vzz_1e21_V_per_m2": 1.43, "asymmetry": 0.0, "Vzz_axis": "along c (towards a neighbouring S)", "isotope": "63Cu", "quadrupole_coupling_size_MHz": 7.6, "highest_NQR_line_MHz": 3.8}, "Ni": {"Vzz_1e21_V_per_m2": 0.67, "asymmetry": 0.0, "isotope": "61Ni", "quadrupole_coupling_size_MHz": 2.62, "highest_NQR_line_MHz": 1.31}, "Ti": {"Vzz_1e21_V_per_m2": 1.78, "asymmetry": 0.56, "isotope": "49Ti", "quadrupole_coupling_size_MHz": 10.6, "highest_NQR_line_MHz": 2.2}, "S1": {"Vzz_1e21_V_per_m2": 1.7, "asymmetry": 0.0, "isotope": "33S", "quadrupole_coupling_size_MHz": 2.85, "highest_NQR_line_MHz": 1.43}, "S2": {"Vzz_1e21_V_per_m2": 2.29, "asymmetry": 0.92, "isotope": "33S", "quadrupole_coupling_size_MHz": 3.84, "highest_NQR_line_MHz": 2.17}}}, "structure": {"cell": {"a": 7.004, "c": 17.335}, "sites": [["Cu", "6c", 0, 0, 0.3774], ["Ni", "3a", 0, 0, 0], ["Ti", "9d", 0.5, 0, 0.5], ["S", "6c", 0, 0, 0.2466], ["S", "18h", 0.1576, 0.8424, 0.085]], "relaxed_in": "r²SCAN", "starting_structure": "a calculated one from the Materials Project"}, "ground_state": {"method": "r²SCAN", "program": "our DFT code", "energy_above_hull_meV_per_atom": 0, "magnetic_order": "antiferromagnetic"}, "notes_on_the_results": {"notes": ["By Löwdin's projections, Cu's d orbitals hold 9.70 electrons, and dxy + dx²−y² − (dxz + dyz)/2 − dz² is 0.00, with z along the axis of Vzz. These counts move charge from anions to cations, so they compare only between sites with like neighbours, and to about 0.03 electron. A positive imbalance makes Vzz more positive, but uneven p orbitals, which aren't counted, often outweigh it.", "At Ni, Ti, S1 and S2, a coarser mesh of k-points may change the gradient by up to a quarter, or by 0.04 × 10²¹ V/m² where it is small.", "Where the asymmetry is near 1, Vzz's sign and axis say little.", "The remaining notes are on the crystal's structure and ground state.", "The ground state's bands, in r²SCAN, touch or overlap only slightly, and that functional can close a real gap."]}, "run_times": {"this_property": ["Our DFT code, r²SCAN single point with electric field gradients, 2 runs (28 atoms, spin-polarised): 15 s (108 k-points) and 56 s (242 k-points) on 16 vCPUs (AMD EPYC).", "Our DFT code, r²SCAN single point (28 atoms, 196 k-points, spin-polarised): 58 s on 16 vCPUs (AMD EPYC).", "Together these used 34 vCPU-minutes."]}}